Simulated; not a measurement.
{"material": "amorphous Y₀.₆Al₀.₄O₁.₅ on monolayer MoS₂", "family": "amorphous insulators on monolayer channels", "design": {"channel": "MoS2", "host": "Y", "guest": "Al", "share": 0.4, "nitrogen": 0}, "what": "one periodic stack of amorphous Y₀.₆Al₀.₄O₁.₅ and monolayer MoS₂, with two interfaces", "formula": "Al19Mo12Y29H8O76S24", "method": "A stack is periodic, with one perfect trigonal prismatic sheet of 12 formula units between the two faces of a film of the insulator. The film was melted and quenched alone by the learned potential PET-MAD, with every mass set to 25 u, and four hydrogens on each face, which extra anions balance (two H₂O in an oxide). Restraints kept it within 21 Å, the anions apart, and each hydrogen on an anion near its face. That potential, with D3's dispersion, laid the sheet on the film and set the stack's height. Then r²SCAN+rVV10 relaxed its atoms for up to about eight steps at Γ, and r²SCAN at one other k-point lined up the sheet and the film's middle by the potentials at their atoms. The insulator's edges are medians over 6 cells of the glass alone, which PET-MAD quenched and r²SCAN relaxed. They are from PBE0 with 1/ε∞ of exact exchange, in one snapshot of PET-MAD's zero-point and 300 K vibrations. The sheet is cut from the 2H crystal, as r²SCAN+rVV10 relaxes that. Its edges are the free sheet's in HSE06, each moved as spin–orbit coupling moves r²SCAN's. The code is our DFT code, but for the crystal, the spin–orbit shifts and the glass's ε∞, which are VASP's.", "check_against_measurements": {"summary": "This method failed its check, against 20 barriers for holes by photoemission on MoS₂ and WS₂ of one or more layers. A change of insulator was 1.31 eV off (root mean square), where 0.5 was allowed and predicting no change gives 1.28. The values were 1.0 eV off, and the worst, one each of TiO₂ and ZnO, 2.5 eV. Three changes of channel on silica were 0.95 eV off, against 0.57. Six conduction edges by internal photoemission were from 0.4 eV too low to 1.4 eV too high. These figures are from before hydrogen was tethered to the anions in the melt. The channel's gap, which the barrier for electrons subtracts, is unchecked, as are the density, the permittivity and the bonds.", "properties": {}}, "caveats": ["The barriers rest on the dipoles of the film's faces, which the potential and the assumed amount of hydrogen set, and the standard errors leave that out. The potential feels no long-range field, and nothing keeps a film unpolarised. So a stack's barriers are for the film's middle, between faces whose own can differ by 2 eV. An insulator that is grown on a sheet may meet it quite differently, and its screening of the sheet's gap isn't included.", "A stack has a gap if r²SCAN gives it over 0.3 eV at its one k-point. The others are averaged in, and the mean is unsound if they are the majority.", "By our own rule, a cell is partly crystallised if its cations' strongest Bragg peak is over half a perfect crystal's. Glassy ones have 0.15 to 0.4 of it, and some lie between.", "The hybrid's gaps of these glasses can miss those of real films by about 2 eV either way. Silica's is 9.9 eV against a measured 8.9 (Afanas'ev and Stesmans, 2000).", "The quick quench leaves defects in some films, such as molecules of water, or silicon with under four anions."], "this_stack": {"electron_barrier_ev": 2.998, "hole_barrier_ev": 1.12, "r2scan_gap_at_one_k_point_ev": 1.645}, "mean_of_all_stacks": {"electron_barrier_ev": 3.215, "hole_barrier_ev": 0.903, "percent_with_a_gap": 100.0}, "partly_crystallised": false, "strongest_bragg_peak_of_the_cations": 0.249, "closest_pair_across_without_hydrogen": {"atoms": "S–O", "angstrom": 2.9}, "hydrogens_on_no_anion": 0, "oxygens_with_two_or_more_hydrogens": 0, "quench_ps": 14.4, "structure_from_learned_potential": {"lattice_angstrom": [[11.0, 0.0, 0.0], [-5.5, 9.526, 0.0], [0.0, 0.0, 25.094]], "sites_fractional": [["Mo", 0.1866, 0.6924, 0.0588], ["S", 0.8531, 0.3562, 0.9955], ["S", 0.8512, 0.3541, 0.1191], ["Mo", 0.3535, 0.0207, 0.0564], ["S", 0.0201, 0.6873, 0.9956], ["S", 0.0176, 0.6889, 0.1202], ["Mo", 0.1867, 0.1876, 0.056], ["S", 0.8523, 0.8536, 0.9948], ["S", 0.8528, 0.8551, 0.119], ["Mo", 0.3565, 0.5215, 0.058], ["S", 0.0181, 0.1874, 0.9945], ["S", 0.0194, 0.187, 0.1181], ["Mo", 0.519, 0.8546, 0.0573], ["S", 0.1907, 0.5271, 0.9997], ["S", 0.1845, 0.5208, 0.1186], ["Mo", 0.5193, 0.3543, 0.0563], ["S", 0.1857, 0.0197, 0.9943], ["S", 0.1878, 0.0218, 0.1181], ["Mo", 0.6865, 0.6877, 0.057], ["S", 0.3531, 0.3555, 0.9943], ["S", 0.3531, 0.3524, 0.1186], ["Mo", 0.8516, 0.0203, 0.0566], ["S", 0.52, 0.6882, 0.9955], ["S", 0.5223, 0.6897, 0.1195], ["Mo", 0.6856, 0.1879, 0.0567], ["S", 0.3523, 0.8534, 0.9954], ["S", 0.3546, 0.8576, 0.1198], ["Mo", 0.8524, 0.5216, 0.0574], ["S", 0.5196, 0.1875, 0.9945], ["S", 0.5192, 0.1882, 0.1183], ["Mo", 0.0192, 0.854, 0.057], ["S", 0.6869, 0.5218, 0.9949], ["S", 0.6849, 0.5202, 0.1188], ["Mo", 0.0174, 0.3535, 0.0572], ["S", 0.6852, 0.0205, 0.9947], ["S", 0.6862, 0.0222, 0.1188], ["Al", 0.3073, 0.1957, 0.2925], ["Y", 0.3584, 0.3381, 0.6948], ["Y", 0.1179, 0.0655, 0.4128], ["Y", 0.0311, 0.4585, 0.7137], ["O", 0.5223, 0.3729, 0.6409], ["Y", 0.9792, 0.0942, 0.7082], ["O", 0.8466, 0.6346, 0.5555], ["O", 0.2561, 0.4619, 0.6936], ["O", 0.3564, 0.4849, 0.5702], ["O", 0.975, 0.1487, 0.4516], ["Y", 0.458, 0.6322, 0.7597], ["O", 0.4632, 0.088, 0.3695], ["O", 0.1247, 0.8272, 0.5236], ["Al", 0.8112, 0.788, 0.3447], ["Y", 0.3344, 0.2875, 0.5178], ["Y", 0.3639, 0.9651, 0.5239], ["O", 0.7062, 0.2996, 0.6355], ["O", 0.0578, 0.6634, 0.759], ["O", 0.812, 0.3914, 0.7671], ["O", 0.1453, 0.1254, 0.3302], ["O", 0.0223, 0.3252, 0.2418], ["O", 0.0607, 0.0553, 0.2233], ["O", 0.9398, 0.7145, 0.8598], ["O", 0.2978, 0.0304, 0.2805], ["O", 0.9485, 0.26, 0.6597], ["O", 0.899, 0.9052, 0.3963], ["O", 0.5319, 0.6825, 0.6642], ["O", 0.5813, 0.5515, 0.26], ["Y", 0.4173, 0.6795, 0.5088], ["Y", 0.0001, 0.769, 0.6925], ["O", 0.9628, 0.6645, 0.433], ["O", 0.1259, 0.7222, 0.2924], ["Y", 0.6442, 0.1758, 0.803], ["Y", 0.052, 0.943, 0.8263], ["Al", 0.9749, 0.8173, 0.5525], ["O", 0.1258, 0.5981, 0.3807], ["Y", 0.9519, 0.5247, 0.8317], ["O", 0.7852, 0.9587, 0.6647], ["Y", 0.3686, 0.3111, 0.8265], ["O", 0.5127, 0.1765, 0.7364], ["O", 0.363, 0.5122, 0.8335], ["Al", 0.3008, 0.7039, 0.4007], ["O", 0.5687, 0.1049, 0.5692], ["O", 0.5955, 0.3737, 0.4174], ["O", 0.0592, 0.5325, 0.5033], ["O", 0.5918, 0.6382, 0.5107], ["O", 0.2908, 0.7886, 0.4604], ["O", 0.1532, 0.1676, 0.8536], ["Al", 0.0402, 0.6989, 0.362], ["Y", 0.6941, 0.4284, 0.7039], ["O", 0.8665, 0.9634, 0.8492], ["Al", 0.5475, 0.2534, 0.5946], ["O", 0.4474, 0.3325, 0.3279], ["O", 0.5804, 0.1134, 0.4631], ["O", 0.3948, 0.8317, 0.3525], ["Y", 0.1444, 0.5239, 0.2917], ["O", 0.5182, 0.2467, 0.8568], ["O", 0.3437, 0.1248, 0.5831], ["O", 0.2591, 0.9346, 0.7929], ["O", 0.9137, 0.5449, 0.6709], ["Al", 0.7046, 0.786, 0.6895], ["O", 0.5626, 0.3679, 0.5404], ["Al", 0.2342, 0.7656, 0.7833], ["O", 0.3294, 0.7319, 0.7341], ["O", 0.3264, 0.5762, 0.4321], ["Y", 0.4274, 0.4697, 0.389], ["Al", 0.2022, 0.0435, 0.6286], ["Y", 0.965, 0.13, 0.2909], ["O", 0.1262, 0.5409, 0.6238], ["O", 0.8506, 0.3302, 0.4202], ["O", 0.8877, 0.6845, 0.3284], ["Y", 0.737, 0.1142, 0.6286], ["Y", 0.7915, 0.4596, 0.4655], ["O", 0.9134, 0.9141, 0.5175], ["Y", 0.079, 0.38, 0.4338], ["Y", 0.0621, 0.8855, 0.2727], ["O", 0.8578, 0.1204, 0.7727], ["O", 0.9789, 0.9151, 0.745], ["O", 0.6751, 0.7994, 0.7585], ["O", 0.3346, 0.117, 0.4653], ["O", 0.039, 0.8935, 0.615], ["O", 0.7691, 0.1108, 0.3362], ["O", 0.5087, 0.4572, 0.7563], ["Y", 0.3422, 0.69, 0.6457], ["O", 0.1124, 0.2035, 0.5466], ["O", 0.074, 0.4087, 0.7974], ["O", 0.8168, 0.2924, 0.868], ["O", 0.2594, 0.3082, 0.4391], ["O", 0.2649, 0.1762, 0.7567], ["Al", 0.1055, 0.6975, 0.4766], ["Al", 0.3193, 0.9424, 0.3362], ["O", 0.3967, 0.8066, 0.5714], ["Y", 0.148, 0.3532, 0.6091], ["Al", 0.6976, 0.1582, 0.5167], ["O", 0.3283, 0.5074, 0.3229], ["O", 0.3046, 0.2978, 0.2398], ["O", 0.2057, 0.6684, 0.8426], ["Al", 0.7389, 0.9462, 0.8019], ["O", 0.6558, 0.6556, 0.3776], ["O", 0.3276, 0.574, 0.2291], ["O", 0.0972, 0.4109, 0.896], ["Al", 0.3903, 0.4707, 0.2626], ["Y", 0.9734, 0.1999, 0.8517], ["O", 0.2451, 0.9671, 0.6822], ["O", 0.8026, 0.0936, 0.5459], ["O", 0.1675, 0.1764, 0.652], ["Y", 0.6127, 0.5647, 0.5873], ["Y", 0.5982, 0.9938, 0.3897], ["O", 0.0317, 0.3288, 0.3469], ["Al", 0.2094, 0.5131, 0.8439], ["Al", 0.4898, 0.1892, 0.4259], ["Al", 0.8543, 0.2917, 0.352], ["O", 0.586, 0.8542, 0.4541], ["Y", 0.7408, 0.7934, 0.4567], ["Al", 0.9498, 0.0911, 0.5169], ["O", 0.8579, 0.8917, 0.2882], ["O", 0.7999, 0.3342, 0.5298], ["O", 0.6, 0.9693, 0.8191], ["Al", 0.3299, 0.0596, 0.7409], ["Y", 0.6797, 0.4688, 0.3254], ["O", 0.1568, 0.8883, 0.3709], ["O", 0.8204, 0.3996, 0.313], ["O", 0.7663, 0.6712, 0.6732], ["Y", 0.9249, 0.4943, 0.5866], ["H", 0.0457, 0.3244, 0.205], ["H", 0.6322, 0.6422, 0.2431], ["H", 0.3174, 0.573, 0.1912], ["H", 0.1485, 0.1406, 0.2143], ["H", 0.8759, 0.7098, 0.8871], ["H", 0.1239, 0.4348, 0.9329], ["H", 0.795, 0.2861, 0.9056], ["H", 0.5188, 0.2259, 0.8942]]}, "structure_after_r2scan": {"lattice_angstrom": [[11.0, 0.0, 0.0], [-5.5, 9.526, 0.0], [0.0, 0.0, 25.094]], "sites_fractional": [["Mo", 0.1859, 0.7283, 0.0587], ["S", 0.8529, 0.3937, 0.9961], ["S", 0.8529, 0.3927, 0.1205], ["Mo", 0.3528, 0.0596, 0.0577], ["S", 0.0192, 0.7273, 0.9963], ["S", 0.0185, 0.7274, 0.1211], ["Mo", 0.1859, 0.2254, 0.0575], ["S", 0.8523, 0.8926, 0.9958], ["S", 0.8514, 0.8914, 0.1209], ["Mo", 0.3521, 0.5599, 0.0576], ["S", 0.0154, 0.2222, 0.9962], ["S", 0.0197, 0.2252, 0.1198], ["Mo", 0.5186, 0.8928, 0.058], ["S", 0.1852, 0.5631, 0.9966], ["S", 0.1841, 0.5595, 0.1197], ["Mo", 0.5195, 0.3931, 0.0576], ["S", 0.1855, 0.0586, 0.9954], ["S", 0.1875, 0.0605, 0.1199], ["Mo", 0.6858, 0.726, 0.0577], ["S", 0.3526, 0.3929, 0.9952], ["S", 0.3526, 0.3928, 0.1195], ["Mo", 0.851, 0.0574, 0.0587], ["S", 0.519, 0.7266, 0.9955], ["S", 0.5192, 0.7261, 0.12], ["Mo", 0.6862, 0.2262, 0.0582], ["S", 0.352, 0.8926, 0.9957], ["S", 0.3531, 0.8942, 0.1207], ["Mo", 0.8525, 0.5599, 0.0583], ["S", 0.52, 0.226, 0.9957], ["S", 0.5192, 0.2268, 0.1202], ["Mo", 0.0188, 0.8937, 0.0584], ["S", 0.6869, 0.5599, 0.9955], ["S", 0.6852, 0.5591, 0.1203], ["Mo", 0.0188, 0.3923, 0.0577], ["S", 0.6857, 0.059, 0.996], ["S", 0.6849, 0.0591, 0.1207], ["Al", 0.2982, 0.1809, 0.2911], ["Y", 0.3574, 0.3342, 0.694], ["Y", 0.112, 0.0532, 0.4127], ["Y", 0.0279, 0.4413, 0.7133], ["O", 0.5179, 0.3581, 0.6401], ["Y", 0.9734, 0.0791, 0.702], ["O", 0.8427, 0.6217, 0.5567], ["O", 0.2479, 0.45, 0.6949], ["O", 0.3571, 0.4745, 0.572], ["O", 0.9673, 0.1338, 0.451], ["Y", 0.4704, 0.6298, 0.7599], ["O", 0.4448, 0.0632, 0.3672], ["O", 0.1198, 0.8082, 0.5264], ["Al", 0.8017, 0.7736, 0.346], ["Y", 0.3299, 0.2729, 0.5169], ["Y", 0.3584, 0.9506, 0.5234], ["O", 0.7021, 0.2871, 0.6337], ["O", 0.0727, 0.6553, 0.7553], ["O", 0.8192, 0.3863, 0.7672], ["O", 0.1329, 0.1067, 0.328], ["O", 0.0193, 0.3175, 0.243], ["O", 0.043, 0.0421, 0.222], ["O", 0.9537, 0.7198, 0.8532], ["O", 0.2856, 0.0158, 0.2792], ["O", 0.9434, 0.2474, 0.656], ["O", 0.8921, 0.891, 0.3967], ["O", 0.5293, 0.6626, 0.6665], ["O", 0.5745, 0.542, 0.2599], ["Y", 0.4106, 0.6651, 0.5094], ["Y", 0.0012, 0.7555, 0.6906], ["O", 0.9535, 0.6467, 0.4368], ["O", 0.1394, 0.7326, 0.2977], ["Y", 0.661, 0.1718, 0.8041], ["Y", 0.0754, 0.9499, 0.8202], ["Al", 0.9716, 0.8047, 0.5538], ["O", 0.1166, 0.5858, 0.3827], ["Y", 0.9613, 0.5262, 0.8284], ["O", 0.7772, 0.9439, 0.6609], ["Y", 0.3871, 0.3093, 0.824], ["O", 0.5288, 0.1645, 0.7371], ["O", 0.3747, 0.5071, 0.8317], ["Al", 0.293, 0.6879, 0.4023], ["O", 0.5649, 0.0944, 0.5663], ["O", 0.5783, 0.3527, 0.4154], ["O", 0.067, 0.5172, 0.5067], ["O", 0.5867, 0.6229, 0.5096], ["O", 0.2833, 0.772, 0.4618], ["O", 0.1721, 0.1691, 0.8517], ["Al", 0.0325, 0.6906, 0.3669], ["Y", 0.692, 0.4129, 0.7031], ["O", 0.8876, 0.9634, 0.8468], ["Al", 0.5445, 0.2416, 0.5926], ["O", 0.4383, 0.3238, 0.3243], ["O", 0.5722, 0.0992, 0.4607], ["O", 0.3854, 0.8094, 0.3526], ["Y", 0.1383, 0.5125, 0.2953], ["O", 0.5374, 0.2475, 0.8567], ["O", 0.3407, 0.1138, 0.5809], ["O", 0.2707, 0.9276, 0.7911], ["O", 0.9104, 0.5291, 0.6711], ["Al", 0.7053, 0.7739, 0.6875], ["O", 0.5608, 0.3578, 0.5386], ["Al", 0.2458, 0.7585, 0.7823], ["O", 0.3512, 0.7348, 0.7353], ["O", 0.318, 0.5591, 0.4331], ["Y", 0.4199, 0.4554, 0.3901], ["Al", 0.2047, 0.0352, 0.6285], ["Y", 0.9508, 0.1187, 0.2926], ["O", 0.1261, 0.5338, 0.6256], ["O", 0.841, 0.3205, 0.4225], ["O", 0.8843, 0.6751, 0.329], ["Y", 0.7296, 0.101, 0.6251], ["Y", 0.7681, 0.444, 0.4672], ["O", 0.9118, 0.9027, 0.5182], ["Y", 0.0707, 0.3657, 0.4363], ["Y", 0.0504, 0.8801, 0.2762], ["O", 0.8716, 0.118, 0.7706], ["O", 0.9892, 0.9113, 0.7408], ["O", 0.6875, 0.7975, 0.7572], ["O", 0.3246, 0.1001, 0.4651], ["O", 0.0386, 0.8866, 0.6158], ["O", 0.7596, 0.1029, 0.3365], ["O", 0.5174, 0.449, 0.7542], ["Y", 0.3426, 0.6796, 0.6469], ["O", 0.1081, 0.1964, 0.5452], ["O", 0.0799, 0.406, 0.801], ["O", 0.8426, 0.2981, 0.8697], ["O", 0.2517, 0.292, 0.4388], ["O", 0.2813, 0.1687, 0.7556], ["Al", 0.0985, 0.6777, 0.4795], ["Al", 0.2972, 0.9093, 0.3324], ["O", 0.3968, 0.7951, 0.5726], ["Y", 0.1464, 0.3461, 0.6076], ["Al", 0.6939, 0.1474, 0.5132], ["O", 0.3168, 0.4895, 0.324], ["O", 0.293, 0.2824, 0.238], ["O", 0.2135, 0.6621, 0.8426], ["Al", 0.7563, 0.9438, 0.8012], ["O", 0.65, 0.6385, 0.3788], ["O", 0.3197, 0.5583, 0.2309], ["O", 0.1414, 0.3992, 0.9009], ["Al", 0.3825, 0.4533, 0.2644], ["Y", 0.9912, 0.199, 0.8503], ["O", 0.2563, 0.9614, 0.6802], ["O", 0.7951, 0.0789, 0.543], ["O", 0.1698, 0.1692, 0.6511], ["Y", 0.6075, 0.5518, 0.5872], ["Y", 0.5851, 0.9763, 0.3877], ["O", 0.0219, 0.3162, 0.349], ["Al", 0.2219, 0.5087, 0.845], ["Al", 0.4753, 0.1667, 0.4233], ["Al", 0.8459, 0.2826, 0.3547], ["O", 0.5762, 0.8389, 0.4534], ["Y", 0.7356, 0.7849, 0.458], ["Al", 0.9455, 0.0792, 0.5165], ["O", 0.8425, 0.8781, 0.2898], ["O", 0.794, 0.3229, 0.5288], ["O", 0.623, 0.97, 0.8233], ["Al", 0.3449, 0.052, 0.7387], ["Y", 0.6728, 0.457, 0.3251], ["O", 0.1487, 0.8784, 0.3752], ["O", 0.819, 0.3935, 0.3143], ["O", 0.7694, 0.6619, 0.6717], ["Y", 0.922, 0.4802, 0.5867], ["H", 0.0692, 0.3179, 0.2113], ["H", 0.6229, 0.6376, 0.2472], ["H", 0.3187, 0.5692, 0.1931], ["H", 0.1324, 0.1275, 0.2147], ["H", 0.878, 0.7206, 0.8723], ["H", 0.203, 0.3905, 0.9258], ["H", 0.8148, 0.2926, 0.9065], ["H", 0.5378, 0.2284, 0.8942]]}, "definitions": "The barrier for holes is the channel's valence edge less the insulator's, and that for electrons is the insulator's conduction edge less the channel's. By our own rule, the glass's valence edge passes over one filled level for every 20 anions, which in oxides usually puts it 0.2 to 0.7 eV under the highest, and with nitrogen can put it further. Its conduction edge passes over up to as many empty levels that are spread over fewer than ten atoms.", "run_times": ["r²SCAN and HSE06 on the channel in our DFT code, 2 runs (3 to 12 atoms): 8 to 30 s each on 16 vCPUs (AMD EPYC, Intel Xeon).", "melt, quench and vibrations of the glass with PET-MAD, 6 runs (105 atoms): 1,989 to 2,184 s each on 4 vCPUs (AMD EPYC).", "r²SCAN relaxation of the glass in our DFT code, 6 runs (105 atoms): 94 to 702 s each on 16 vCPUs (AMD EPYC, Intel Xeon).", "levels of the glass in our DFT code, once with HSE06 and twice with dielectric-dependent PBE0, 6 runs (105 atoms): 182 to 399 s each on 16 vCPUs (AMD EPYC, Intel Xeon).", "melt and quench of the film with PET-MAD, 16 runs (132 atoms): 897 to 2,936 s each on 4 vCPUs (AMD EPYC, Intel Xeon).", "relaxation of the sheet on the film with PET-MAD and D3, 16 runs (168 atoms): 402 to 1,343 s each on 4 vCPUs (AMD EPYC).", "r²SCAN+rVV10 relaxation of the stack in our DFT code, 16 runs (168 atoms): 68 to 180 s each on 16 vCPUs (AMD EPYC, Intel Xeon)."]}